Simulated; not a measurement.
{"formula": "CoNi4", "space_group": "R-3m", "property": "surface energy and work function", "of": {"face": "(1 0 -1 1)", "termination": "Ni, with Ni at 0.43 Å and Co at 0.85 Å beneath it as cut"}, "method": {"name": "r²SCAN on a slab", "program": "dft", "known_error": "In our r²SCAN tests on four faces of Fe and Ni, work functions were 0.25 to 1.0 eV too low, and Fe's mean surface energy matched measurement; other magnets' are untested."}, "notes": ["The slab was started in the crystal's magnetic order, and no other was tried at the face.", "The surface stress is rough: in our test on one face of a metal, it went from 0.8 to 1.9 N/m with the mesh and the thickness.", "The moments are sizes, for each element's outermost atoms, however deep those lie. Each is within a sphere whose radius is about 0.4 of its atom's shortest bond, so a change in that bond at the face changes the value by that alone.", "The cut breaks 52.3 Ni–Ni (2.46 to 2.47 Å), 8.0 Co–Co (2.46 Å) and 8.0 Co–Ni (2.47 Å) bonds per nm², for the two new faces together.", "The slab is bare and stoichiometric. A learned potential (PET-OMat) chose its cut and starting positions, from which r²SCAN relaxed it. A reconstruction may have been missed, and no other thickness was tried.", "The remaining notes are on the crystal's structure and ground state.", "r²SCAN puts the magnetic metals Cr, Fe and Co too low in energy beside many of their compounds, so one that has been made can seem unstable, most of all where that element is among its competing phases.", "r²SCAN can give a metal moments that are too large, or that the real one lacks, and can choose the wrong order."], "structure": {"cell": {"a": 2.456, "c": 30.306}, "sites": [["Co", "3a", 0, 0, 0], ["Ni", "6c", 0, 0, 0.1998], ["Ni", "6c", 0, 0, 0.4]], "relaxed_in": "r²SCAN", "starting_structure": "a calculated one from the Alexandria database", "slab": {"atoms": 25, "thickness_A": 10.6, "surface_cell": {"a": 2.46, "b": 10.2, "gamma": 96.9}}}, "values": {"surface_energy_J_per_m2": 2.56, "work_function_eV": 4.6, "tensile_surface_stress_averaged_over_directions_N_per_m": 1.8, "outer_atoms_move_out_from_slab_middle_A": {"Ni": -0.12}, "moment_within_spheres_of_topmost_atoms_μB": {"Ni": 0.86, "Co": 2.05}, "their_moment_within_spheres_in_the_crystal_μB": {"Ni": 0.8, "Co": 1.99}}, "ground_state": {"method": "r²SCAN", "program": "dft", "energy_above_hull_meV_per_atom": 14, "magnetic_order": "ferromagnetic"}, "notes_on_the_results": {"notes": ["Another cut of this face gives 2.58 J/m²."]}, "run_times": {"this_property": ["The learned potential PET-OMat, first guess at the structure, which DFT may not use (5 atoms): 13 s on 4 vCPUs (AMD EPYC).", "The learned potential PET-OMat, screening and relaxations of candidate slabs, 3 runs (at most 96 atoms): from 25 s (1 face) to 1.7 min (14 faces) on 16 vCPUs, summing to 2.6 min.", "r²SCAN relaxation in a fixed cell, 4 runs (spin-polarised, cell with vacuum): from 9 s (10 atoms, 225 k-points, 3 steps) to 2.8 min (50 atoms, 30 k-points, 4 steps) on 16 vCPUs (AMD EPYC), summing to 4.9 min.", "r²SCAN single point, 8 runs (spin-polarised): from 18 s (10 atoms, 484 k-points, cell with vacuum) to 2.5 min (50 atoms, 66 k-points, cell with vacuum) on 16 vCPUs (AMD EPYC), summing to 11 min.", "Together these used 4.9 vCPU-hours.", "These runs were for 4 cuts of its faces together."]}}